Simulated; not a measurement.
{"formula": "Li4AgCrCl8", "space_group": "Cmmm", "property": "orbital make-up of the electronic states", "method": {"name": "r²SCAN+U (U = 1 eV on Cr), with Löwdin's projections of the states", "program": "our DFT code", "known_error": "In our tests on eleven compounds of Cr to Ni, VASP's U, which acts on other orbitals than our DFT code's, gave the d states 1 to 9 points more of the valence edge, in one made the lowest empty state another band's, and moved the d states' centre up by up to 0.4 eV and the anion's p down by up to 0.6 in the five where those were compared, while another choice of orbitals often changes a share by 10 to 60% of itself."}, "notes": ["Our DFT code projects the states on free atoms' orbitals, made orthogonal by Löwdin's method, and our own script averages over energy, so counts and shares are approximate.", "A shell's centre is the mean energy of the middle 80% of its filled states, over all its element's atoms, and its marks are the means around their 10% and 90% points. Its count includes its share of the bonds, so a formally empty shell has one too.", "Energies are from the valence-band top, and states are counted down to −12 eV, or −17 for Cr 3d and Cl 3p. A shell may have gaps between its marks, so its centre is a mean and needn't be a level. Weight in a distant band can pull a mark far out, and the centre too.", "The U lowers the filled states of the shell that it acts on and raises the empty ones, so these figures depend on its size.", "The shares of the highest filled and the lowest empty state are means over any states that are degenerate with them. Those within 0.3 eV can differ, since a flatter band nearby can outweigh that state.", "The rest of the states lies in shells that aren't named, such as most elements' outer s, or in no orbital, as between the atoms. Most metals' empty p shells aren't projected on, so their neighbours' counts and shares take in part of that weight.", "The remaining notes are on the crystal's structure and ground state.", "In our tests on five chlorides and bromides, the gap in r²SCAN with a U was up to 1.5 eV too narrow.", "r²SCAN+U can choose the wrong magnetic order, or give one to a crystal that really has none."], "caution": "The crystal's structure or ground state is in some doubt; see the notes after the results.", "values": {"filled_shells": {"Ag 4d": {"electrons_per_atom": 9.9, "centre_eV": -1.73, "lower_mark_eV": -3.5, "upper_mark_eV": -0.2}, "Cr 3d": {"electrons_per_atom": 4.5, "centre_eV": -3.12, "lower_mark_eV": -5.8, "upper_mark_eV": -1.6}, "Cl 3p": {"electrons_per_atom": 5.6, "centre_eV": -2.98, "lower_mark_eV": -4.4, "upper_mark_eV": -1.6}}, "shares_within_0.3_eV_of_the_valence_band_top_percent": {"Ag 4d": 50, "Cl 3p": 48, "Cr 3d": 1, "the rest": 1}, "shares_within_0.3_eV_of_the_conduction_band_bottom_percent": {"Cr 3d": 60, "Cl 3p": 34, "the rest": 5}, "shares_of_the_highest_filled_state_percent": {"Cl 3p": 53, "Ag 4d": 47, "the rest": 1}, "shares_of_the_lowest_empty_state_percent": {"Cr 3d": 62, "Cl 3p": 32, "the rest": 7}, "other_spins_edge_below_the_valence_band_top_eV": 0.0, "other_spins_edge_above_the_conduction_band_bottom_eV": 1.28, "top_and_bottom_have_opposite_spins": true}, "structure": {"cell": {"a": 7.227, "b": 10.198, "c": 7.522}, "sites": [["Li", "8m", 0.25, 0.25, 0.2329], ["Ag", "2a", 0, 0, 0], ["Cr", "2d", 0, 0, 0.5], ["Cl", "4i", 0, 0.2655, 0], ["Cl", "4j", 0, 0.2317, 0.5], ["Cl", "8o", 0.2361, 0, 0.2823]], "relaxed_in": "r²SCAN+U (U = 1 eV on Cr)", "starting_structure": "a calculated one, made by putting other elements into a structure from the Materials Project or the Crystallography Open Database and relaxing it with the learned potential PET-OMat"}, "ground_state": {"method": "r²SCAN+U", "program": "our DFT code", "energy_above_hull_meV_per_atom": 15, "magnetic_order": "ferromagnetic", "kind_of_order_is_decided_in_this_method": false}, "notes_on_the_results": {"notes": ["The remaining notes are on the crystal's structure and ground state.", "The magnetic order is undecided, since the lowest states are too close to rank with confidence."]}, "run_times": {"this_property": ["Our DFT code, r²SCAN+U single point with density of states (14 atoms, 100 k-points, 800-point k-mesh for the density of states, spin-polarised): 54 s on 16 vCPUs (Intel Xeon)."]}}